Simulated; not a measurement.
{"formula": "GaF3", "space_group": "Cmcm", "property": "spin–orbit splittings at the band edges", "method": {"name": "r²SCAN with spin–orbit coupling", "program": "dft", "known_error": "In our tests on 11 semiconductors with no atom heavier than tellurium, r²SCAN's split-off energies were typically 5% under the measured ones (in Carrier and Wei, arXiv:cond-mat/0403409), while its gaps are usually too narrow, and its spin splittings have had only one test against measurement (Sakano et al., arXiv:1205.3005)."}, "notes": ["The bands, and so the gap, were made self-consistent with spin–orbit coupling, with no atom moved.", "The crystal has an inversion, which with time reversal keeps every level twofold, so no band's spins are split.", "The remaining notes are on the crystal's structure and ground state.", "The gap of a halide in r²SCAN is typically 25 to 35% too narrow, by our tests."], "values": {"r²SCAN_gap_without_the_coupling_eV": 6.21, "r²SCAN_gap_with_the_coupling_eV": 6.21, "valence_top_at": "Γ", "conduction_bottom_at": "Γ", "valence_spin_splitting_meV": 0, "valence_spin_splitting_coefficient_α_eV_Å": 0, "conduction_spin_splitting_meV": 0, "conduction_spin_splitting_coefficient_α_eV_Å": 0}, "measured": ["Measured on GaF3 (rhombohedral, R-3c): band gap 9.6 eV.", "Measured on GaF3 (R-3c): band gap 9.8 eV."], "structure": {"cell": {"a": 7.204, "b": 12.325, "c": 7.284}, "sites": [["Ga", "4a", 0, 0, 0], ["Ga", "8d", 0.25, 0.25, 0], ["F", "4c", 0, 0.0413, 0.25], ["F", "8f", 0, 0.2841, 0.0512], ["F", "8g", 0.2098, 0.7163, 0.25], ["F", "16h", 0.1862, 0.104, 0.5468]], "relaxed_in": "r²SCAN", "starting_structure": "a calculated one from the Materials Cloud three-dimensional crystals database, as copied in the data set Massive Atomic Diversity"}, "ground_state": {"method": "r²SCAN", "program": "dft", "energy_above_hull_meV_per_atom": 10, "magnetic_order": "none"}, "notes_on_the_results": {"notes": ["Without the coupling, neither edge is a threefold level that lies clear of the other bands, so no split-off energy is given.", "The remaining notes are on the crystal's structure and ground state.", "The crystal lies 10 meV per atom above another structure of this formula, a measured one (COD 8100893) in space group R-3c."]}, "run_times": {"this_property": ["r²SCAN+SOC single point with band energies (24 atoms, 36 k-points, with a search for the band edges over many further k-points): 18 s on 16 vCPUs (AMD EPYC)."]}}